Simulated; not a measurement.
{"material": "amorphous Al₀.₉Hf₀.₁O₁.₅₅ on GaAs", "family": "amorphous insulators on silicon, germanium and other cubic channels", "design": {"channel": "GaAs", "host": "Al", "guest": "Hf", "share": 0.1, "nitrogen": 0}, "what": "one cell of amorphous Al₀.₉Hf₀.₁O₁.₅₅", "formula": "Al42Hf5O73", "method": "Quenched from the melt with the learned potential PET-MAD, which also gave the vibrations, and relaxed with its cell in r²SCAN (our DFT code). The gap with vibrations is from one snapshot, so its difference from the gap at rest is noisy. A gap is at Γ. It passes over one filled level for every 20 anions, and up to as many empty ones that are spread over fewer than ten atoms. Our DFT code is version 0.2.0, and VASP is version 6.6.1, in our patched build r10. PET-MAD gives forces in two ways, as the gradient of its energy and by a quicker direct prediction, which needn't agree with it. This cell was quenched with the gradient, and the glasses in the method's own check against measurements with the direct forces. The optical permittivity is from r²SCAN in VASP.", "check_against_measurements": {"summary": "This method failed its check, against internal photoemission from one group on 12 channels and photoemission from seven groups on silicon. Between channels, a change in the insulator's conduction edge over the channel's valence edge was 0.68 eV off (root mean square), where 0.5 was allowed and predicting no change gives 0.70. A change of insulator was 0.69 eV off for electrons, against 0.64, and 0.87 for holes, against 0.92. Without silica, both were about twice as far off as predicting no change. Against internal photoemission, the conduction edges of insulators other than silica lay 0.5 eV too low on silicon, on average, and 0.5 eV too high on germanium. Barriers for holes were 0.7 eV too high on average, and Al₂O₃'s and HfO₂'s on silicon 0.9 to 2.3 eV too high. Nine of the alloy channels weren't compared, SiGe among them. The channel's gap, which the barrier for electrons subtracts, is unchecked, as are the density, the permittivity and the bonds.", "properties": {}}, "caveats": ["By our own rule, a cell is partly crystallised if its cations' strongest Bragg peak is over half a perfect crystal's. Glassy ones have 0.15 to 0.4 of it, and some lie between.", "The hybrid's gaps of these glasses can miss those of real films by about 2 eV either way. Silica's is 9.9 eV against a measured 8.9 (Afanas'ev and Stesmans, 2000)."], "quench_ps": 13.8, "partly_crystallised": false, "density_g_cm3": 3.679, "optical_permittivity_zz": 2.751, "gap_ev": {"r2scan": 4.307, "hse06": 5.371, "dielectric_dependent_pbe0": 7.237, "dielectric_dependent_pbe0_with_vibrations": 6.992}, "cations": {"Al": {"anions_around": 4.429, "median_bond_angstrom": 1.802}, "Hf": {"anions_around": 6.4, "median_bond_angstrom": 2.13}}, "largest_force_left_ev_angstrom": 0.02, "structure_from_learned_potential": {"lattice_angstrom": [[11.374, 0.0, 0.0], [0.0, 11.374, 0.0], [0.0, 0.0, 11.374]], "sites_fractional": [["O", 0.7171, 0.5871, 0.2541], ["O", 0.3886, 0.0533, 0.5545], ["O", 0.1245, 0.6569, 0.3592], ["O", 0.7217, 0.9079, 0.8789], ["Al", 0.6579, 0.284, 0.4162], ["O", 0.04, 0.5561, 0.7293], ["Al", 0.5877, 0.5595, 0.8088], ["O", 0.7549, 0.52, 0.5763], ["Al", 0.5145, 0.2555, 0.2277], ["O", 0.111, 0.2997, 0.3082], ["O", 0.2746, 0.4483, 0.4402], ["O", 0.7701, 0.1799, 0.3953], ["Al", 0.6598, 0.0416, 0.8185], ["O", 0.1828, 0.1175, 0.1771], ["Al", 0.4879, 0.0616, 0.4258], ["O", 0.3406, 0.6367, 0.0397], ["Al", 0.7691, 0.4367, 0.2068], ["Al", 0.0941, 0.0268, 0.2597], ["Al", 0.2405, 0.811, 0.7786], ["Al", 0.4034, 0.8136, 0.2919], ["Al", 0.5771, 0.8411, 0.868], ["O", 0.3013, 0.1229, 0.7589], ["Al", 0.8781, 0.7841, 0.5127], ["Al", 0.164, 0.3442, 0.4433], ["O", 0.1912, 0.4896, 0.9224], ["Al", 0.3918, 0.999, 0.7027], ["Al", 0.0678, 0.904, 0.9294], ["O", 0.8639, 0.6654, 0.8933], ["Al", 0.0407, 0.7734, 0.1218], ["O", 0.2001, 0.2176, 0.5314], ["O", 0.5305, 0.2057, 0.3789], ["Al", 0.9881, 0.3322, 0.2143], ["O", 0.9641, 0.4468, 0.9261], ["O", 0.7303, 0.0417, 0.1731], ["O", 0.6198, 0.0112, 0.5083], ["O", 0.3056, 0.6421, 0.5433], ["Al", 0.7678, 0.7328, 0.2256], ["Al", 0.3546, 0.5538, 0.1655], ["O", 0.5131, 0.9278, 0.3394], ["O", 0.324, 0.5018, 0.7435], ["O", 0.0201, 0.8473, 0.4728], ["O", 0.3313, 0.7112, 0.8445], ["Al", 0.7399, 0.3924, 0.6678], ["Al", 0.2625, 0.0879, 0.4656], ["O", 0.951, 0.0593, 0.3083], ["O", 0.5396, 0.2972, 0.0739], ["O", 0.8526, 0.2694, 0.1921], ["O", 0.8457, 0.9473, 0.5215], ["O", 0.1237, 0.3093, 0.732], ["O", 0.5304, 0.742, 0.2297], ["O", 0.5058, 0.091, 0.1592], ["Al", 0.1358, 0.8164, 0.3777], ["Hf", 0.341, 0.8125, 0.0158], ["O", 0.8911, 0.3642, 0.6761], ["O", 0.1355, 0.0189, 0.4165], ["O", 0.6499, 0.3584, 0.279], ["O", 0.0393, 0.3961, 0.5169], ["O", 0.1006, 0.873, 0.2364], ["O", 0.5842, 0.136, 0.9022], ["Hf", 0.609, 0.9218, 0.1717], ["Al", 0.8205, 0.1301, 0.2563], ["Al", 0.0065, 0.2765, 0.6211], ["Hf", 0.9311, 0.5355, 0.5773], ["O", 0.5441, 0.5506, 0.4312], ["Al", 0.6303, 0.6254, 0.539], ["O", 0.0834, 0.3337, 0.0935], ["Al", 0.2651, 0.2507, 0.676], ["O", 0.5484, 0.5576, 0.6601], ["O", 0.5299, 0.951, 0.7618], ["O", 0.5128, 0.7742, 0.5146], ["O", 0.1611, 0.8219, 0.0243], ["O", 0.9228, 0.4694, 0.2499], ["O", 0.0708, 0.6143, 0.1299], ["O", 0.2464, 0.4489, 0.1602], ["Hf", 0.3965, 0.4846, 0.5942], ["O", 0.3427, 0.1219, 0.0102], ["Al", 0.4951, 0.1598, 0.0152], ["Al", 0.8045, 0.8022, 0.9612], ["Al", 0.5621, 0.5966, 0.2836], ["Al", 0.8237, 0.5058, 0.9234], ["O", 0.5015, 0.5065, 0.1685], ["O", 0.7232, 0.7495, 0.5124], ["O", 0.7219, 0.7904, 0.0894], ["Al", 0.3414, 0.0811, 0.1841], ["Al", 0.629, 0.8621, 0.4457], ["O", 0.6783, 0.2897, 0.57], ["Al", 0.1225, 0.4845, 0.0621], ["O", 0.0844, 0.804, 0.8021], ["Al", 0.0804, 0.4371, 0.8226], ["O", 0.6174, 0.6996, 0.8485], ["O", 0.9598, 0.1409, 0.5604], ["O", 0.2914, 0.8303, 0.4074], ["Al", 0.9768, 0.6897, 0.7811], ["Al", 0.983, 0.0082, 0.4666], ["O", 0.3482, 0.0753, 0.343], ["Al", 0.2485, 0.0735, 0.8992], ["O", 0.4907, 0.4987, 0.9161], ["O", 0.7562, 0.1098, 0.7285], ["Hf", 0.7665, 0.0998, 0.5613], ["O", 0.7155, 0.4638, 0.8104], ["O", 0.9184, 0.631, 0.4331], ["O", 0.9457, 0.852, 0.0077], ["O", 0.9197, 0.7321, 0.2208], ["Al", 0.9882, 0.6094, 0.2875], ["O", 0.7158, 0.8489, 0.3118], ["O", 0.0999, 0.0485, 0.9084], ["O", 0.3483, 0.903, 0.1716], ["Al", 0.3328, 0.5598, 0.8876], ["O", 0.3589, 0.2527, 0.2102], ["Al", 0.5684, 0.4434, 0.0411], ["Al", 0.2579, 0.5969, 0.4029], ["O", 0.3894, 0.3164, 0.6219], ["O", 0.306, 0.8692, 0.6532], ["O", 0.3493, 0.6452, 0.2893], ["Al", 0.3641, 0.7833, 0.539], ["O", 0.5106, 0.8738, 0.0042], ["O", 0.9093, 0.7089, 0.6467], ["O", 0.7289, 0.468, 0.0493], ["O", 0.2999, 0.9267, 0.8697], ["Al", 0.2127, 0.2879, 0.1815]]}, "structure_after_r2scan": {"lattice_angstrom": [[11.455, 0.025, -0.181], [0.025, 10.928, -0.126], [-0.181, -0.126, 11.518]], "sites_fractional": [["O", 0.7202, 0.5855, 0.2557], ["O", 0.3905, 0.0476, 0.5553], ["O", 0.1245, 0.6557, 0.3624], ["O", 0.7193, 0.914, 0.8852], ["Al", 0.6597, 0.2892, 0.4145], ["O", 0.0352, 0.559, 0.7346], ["Al", 0.5859, 0.552, 0.8083], ["O", 0.7548, 0.5231, 0.5816], ["Al", 0.5138, 0.2597, 0.2275], ["O", 0.1105, 0.2978, 0.3068], ["O", 0.2795, 0.4422, 0.4315], ["O", 0.7715, 0.1812, 0.3941], ["Al", 0.6593, 0.0483, 0.8166], ["O", 0.1846, 0.1156, 0.1756], ["Al", 0.4857, 0.0674, 0.4308], ["O", 0.3443, 0.6322, 0.032], ["Al", 0.7719, 0.4313, 0.2041], ["Al", 0.0971, 0.0322, 0.2623], ["Al", 0.2341, 0.8082, 0.7748], ["Al", 0.4014, 0.8093, 0.2938], ["Al", 0.5757, 0.8448, 0.8729], ["O", 0.3102, 0.1369, 0.7628], ["Al", 0.8778, 0.7856, 0.5092], ["Al", 0.162, 0.3448, 0.4429], ["O", 0.1898, 0.4775, 0.9199], ["Al", 0.3922, 0.0053, 0.7038], ["Al", 0.068, 0.9136, 0.9337], ["O", 0.861, 0.6722, 0.8933], ["Al", 0.0416, 0.7771, 0.1234], ["O", 0.1977, 0.2256, 0.5415], ["O", 0.5316, 0.2108, 0.377], ["Al", 0.9872, 0.3278, 0.2117], ["O", 0.966, 0.4519, 0.9325], ["O", 0.7255, 0.0393, 0.1702], ["O", 0.6202, 0.017, 0.512], ["O", 0.3121, 0.6357, 0.5452], ["Al", 0.7706, 0.7349, 0.2271], ["Al", 0.3527, 0.5523, 0.1595], ["O", 0.5099, 0.9279, 0.3447], ["O", 0.3207, 0.4483, 0.7343], ["O", 0.0227, 0.8485, 0.4758], ["O", 0.3164, 0.6921, 0.8308], ["Al", 0.7468, 0.391, 0.6697], ["Al", 0.2642, 0.0942, 0.4723], ["O", 0.9532, 0.0621, 0.3052], ["O", 0.5417, 0.2938, 0.0771], ["O", 0.848, 0.2692, 0.1901], ["O", 0.844, 0.9494, 0.5087], ["O", 0.1229, 0.3074, 0.7364], ["O", 0.5298, 0.7362, 0.2354], ["O", 0.5035, 0.0887, 0.1627], ["Al", 0.1382, 0.823, 0.3832], ["Hf", 0.3371, 0.8122, 0.0132], ["O", 0.8978, 0.3629, 0.6727], ["O", 0.1374, 0.021, 0.4175], ["O", 0.6511, 0.3614, 0.2778], ["O", 0.0425, 0.4021, 0.5173], ["O", 0.1064, 0.8728, 0.24], ["O", 0.5801, 0.1413, 0.9014], ["Hf", 0.6018, 0.9185, 0.1754], ["Al", 0.8173, 0.1277, 0.2564], ["Al", 0.0191, 0.2759, 0.619], ["Hf", 0.93, 0.5381, 0.5788], ["O", 0.5449, 0.5391, 0.4324], ["Al", 0.6268, 0.6287, 0.5433], ["O", 0.0771, 0.326, 0.0933], ["Al", 0.2804, 0.2828, 0.6897], ["O", 0.5466, 0.5528, 0.6602], ["O", 0.5288, 0.9515, 0.7625], ["O", 0.516, 0.7705, 0.5201], ["O", 0.1606, 0.8263, 0.0271], ["O", 0.9244, 0.4704, 0.2483], ["O", 0.0674, 0.6156, 0.1256], ["O", 0.2409, 0.4493, 0.1521], ["Hf", 0.4084, 0.4697, 0.5755], ["O", 0.3436, 0.1217, 0.0118], ["Al", 0.4955, 0.1527, 0.0164], ["Al", 0.8053, 0.8113, 0.9694], ["Al", 0.5682, 0.5863, 0.2851], ["Al", 0.8228, 0.5088, 0.9269], ["O", 0.4993, 0.5029, 0.1658], ["O", 0.723, 0.7493, 0.5108], ["O", 0.7213, 0.7876, 0.0905], ["Al", 0.3418, 0.0819, 0.1886], ["Al", 0.6289, 0.8636, 0.4458], ["O", 0.6804, 0.2902, 0.5677], ["Al", 0.1125, 0.4805, 0.0538], ["O", 0.0802, 0.8115, 0.8056], ["Al", 0.0718, 0.4334, 0.8229], ["O", 0.6114, 0.6968, 0.8528], ["O", 0.9612, 0.1402, 0.5592], ["O", 0.2944, 0.827, 0.4114], ["Al", 0.9704, 0.6974, 0.7833], ["Al", 0.9824, 0.0107, 0.462], ["O", 0.3444, 0.082, 0.3485], ["Al", 0.2509, 0.0813, 0.8951], ["O", 0.4888, 0.4869, 0.9087], ["O", 0.7559, 0.1139, 0.7289], ["Hf", 0.7689, 0.1058, 0.5626], ["O", 0.7186, 0.4599, 0.8108], ["O", 0.9166, 0.6328, 0.4333], ["O", 0.9472, 0.8641, 0.0134], ["O", 0.921, 0.7389, 0.2229], ["Al", 0.9877, 0.6127, 0.2917], ["O", 0.7136, 0.8515, 0.314], ["O", 0.1039, 0.0601, 0.906], ["O", 0.3504, 0.9002, 0.1724], ["Al", 0.3281, 0.539, 0.8758], ["O", 0.359, 0.2567, 0.2103], ["Al", 0.5679, 0.4424, 0.0386], ["Al", 0.2607, 0.5981, 0.4011], ["O", 0.4044, 0.2983, 0.5979], ["O", 0.3032, 0.8698, 0.6559], ["O", 0.3448, 0.6438, 0.2858], ["Al", 0.3682, 0.7844, 0.5438], ["O", 0.5071, 0.8767, 0.0051], ["O", 0.9094, 0.7177, 0.6462], ["O", 0.7279, 0.4687, 0.0474], ["O", 0.298, 0.9247, 0.869], ["Al", 0.2113, 0.2885, 0.1806]]}, "run_times": ["r²SCAN and HSE06 on the channel's crystal in our DFT code (8 atoms): 46 s on 16 vCPUs (Intel Xeon).", "melt and quench of the insulator on the channel with PET-MAD, 10 runs (253 atoms): 1,034 to 4,592 s each on 16 vCPUs (AMD EPYC).", "r²SCAN relaxation of the stack in our DFT code, 10 runs (253 atoms): 225 to 399 s each on 16 vCPUs (AMD EPYC, Intel Xeon).", "melt, quench and vibrations of the glass with PET-MAD, on its energy's gradient, 6 runs (120 atoms): 5,559 to 5,728 s each on 4 vCPUs (AMD EPYC).", "r²SCAN relaxation of the glass in our DFT code, 6 runs (120 atoms): 136 to 316 s each on 16 vCPUs (AMD EPYC, Intel Xeon).", "levels of the glass in our DFT code, once with HSE06 and twice with dielectric-dependent PBE0, 6 runs (120 atoms): 265 to 451 s each on 16 vCPUs (AMD EPYC, Intel Xeon)."]}